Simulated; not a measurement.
{"material": "A free film of polar orthorhombic (Pca2₁) ZrO2 with (111) faces, 5 layers of cations thick, at its crystal's own lattice, with 1 × (H2O taken up) on each face of the cell, with 1 × (H⁺ taken off on the polarisation's positive face and H⁺ added on its negative one) in the cell", "series": ["A free film of polar orthorhombic (Pca2₁) ZrO2 with (111) faces, 5 layers of cations thick, at its crystal's own lattice, with n × (H2O taken up) on each face of the cell, with 1 × (H⁺ taken off on the polarisation's positive face and H⁺ added on its negative one) in the cell. What changes is the number n.", "A free film of polar orthorhombic (Pca2₁) ZrO2 with (111) faces, 5 layers of cations thick, at its crystal's own lattice, with 1 × (H2O taken up) on each face of the cell. What changes is what cancels the polarisation's bound charge.", "A free film of a compound in the phase polar orthorhombic (Pca2₁) with (111) faces, 5 layers of cations thick, at its crystal's own lattice, with 1 × (H2O taken up) on each face of the cell, with 1 × (H⁺ taken off on the polarisation's positive face and H⁺ added on its negative one) in the cell. What changes is the compound."], "method": "Plane-wave PAW DFT in VASP 6.6.1, with static nuclei and a 600 eV cutoff, on a neutral periodic film of Zr20O42H4 with 14 Å of vacuum and a dipole correction. It was cut from the crystal's r²SCAN+rVV10 structure (indexed on a cell of 5.273, 5.062 and 5.085 Å at 90.0°, 90.0° and 90.0°), with a face of 7.175 × 7.310 Å at 60.8°. Energies are on a 1×2 k-mesh that is shifted off Γ. Levels are on a 2×2 one with Γ, which can miss a band's edge, and so are HSE06's energies, as differences from r²SCAN+rVV10's. One-shot HSE06 is HSE06's energy and levels on r²SCAN+rVV10's orbitals, without self-consistency. There is no vibrational energy, substrate or electrode. The learned potential PET-MAD, with an electrostatic term of ours, relaxed 906 arrangements of a face on 1 cut of the crystal, with the inside held, and then 48 whole films. With its steps, r²SCAN+rVV10 relaxed 3 structures, and this is the lowest that keeps the phase. The others ended +0.03 and +0.09 eV from it. No larger cell was searched, and no other phase unless the film fell into it. Every atom was free, with no symmetry. The other functionals' values are single points on that structure and on its crystal's. By our own marks, a film keeps its phase if at most a twentieth of its middle layers' bonds break, as few are new, and as vectors they lie within 0.35 Å of the crystal's on average. A bond that moves by over 1.2 Å counts as broken.", "known_errors": ["We have no measured energy for this sort of ending.", "The crystals' ionisation energies in HSE06, one-shot or self-consistent, against 9 from photoemission on oxides and GaN: 7% off on average (our mark is 10%), and 3 are too large in size; the changes between them are 71% off (mark 50%), and 24 of 27 go the right way. This missed our marks.", "A search with twice the effort, from another seed, found a lower form, by over 0.02 J/m², in 3 of 34 films with an ending or moved ions that keep their phase. The largest gain was 0.09 J/m², or 8% of their mean surface energy.", "The records give the forms so found, but a film with no such start may have missed as much.", "With hydrogen on the faces, the levels depend on which of several nearly tied arrangements is lowest. In 33 of our first 94 watered films with several forms, those within 0.1 eV of each other differed by over 0.5 eV in the vacuum's step, and by up to 1.9 eV, or 30% of an ionisation energy.", "In PBEsol, Quantum ESPRESSO's energies for each area differ from VASP's by 1.1% on average, in 82 of our bare films.", "On average over the 319 of our bare ZrO2 films that had both, one-shot HSE06 differs from self-consistent HSE06 by 0.2% in the energy for each area, +0.05 eV (+0.6%) in the ionisation energy and +0.12 eV (+2.4%) in the gap."], "thickness_at_the_crystal's_density_nm": 1.48, "r²SCAN+rVV10_phase": "Of the 53 bonds that its middle has as cut, it has broken 0, and it has made 0 new. As vectors they lie 0.03 Å from the crystal's. The coordination there is 6.8. So it keeps its phase.", "energies": {"about": "The film's energy over that of its crystal and the gases, for the area of its two faces, so it's their mean. The cell takes up 2 H2O, as free molecules at 0 K.", "surface_energy_J_per_m2": {"r²SCAN+rVV10": 0.923, "r²SCAN": 0.744, "PBEsol": 0.709, "LDA": 0.803, "one-shot HSE06": 0.722, "spread_as_percent_of_the_main_value": 23}, "the_compound's_usual_phase": "monoclinic (P2₁/c)", "the_film's_energy_over_that_phase's_crystal_and_the_gases_meV_per_cation": {"r²SCAN+rVV10": 298.4, "r²SCAN": 262.6, "PBEsol": 254.6, "LDA": 269.4, "one-shot HSE06": 268.7}, "its_own_crystal's_part_of_that_meV_per_cation": {"r²SCAN+rVV10": 34.8, "r²SCAN": 50.0, "PBEsol": 52.3, "LDA": 40.1, "one-shot HSE06": 62.4}, "coverage": "2.19 × (H2O taken up) per nm²", "energy_of_the_change_from_the_bare_film_eV": {"for": "the whole cell", "r²SCAN+rVV10": -3.803, "r²SCAN": -3.451, "PBEsol": -3.328, "LDA": -4.175, "one-shot HSE06": -2.988, "methods_agree_on_the_sign": "yes"}}, "r²SCAN+rVV10_stress": {"about": "The film's stress beyond its crystal's, as the mean of its two faces. It's positive where a face would shrink, and x is along the cell's first axis.", "surface_stress_N_per_m": {"xx": 4.21, "yy": 2.5, "xy": 0.58}}, "r²SCAN+rVV10_polarisation": {"the_crystal's_bound_charge_by_formal_charges": "0.91 e on each face of the cell (32 μC/cm²), positive on the bottom", "opposite_charge_of_the_moved_ions_e": 1, "cations'_mean_shift_against_the_anions_along_x_y_and_the_normal_A": {"in_the_crystal": [0.205, -0.115, -0.169], "in_the_film's_middle": [0.205, -0.123, -0.182]}, "about_that_shift": "The film's is the crystal's, plus the mean change in each middle cation's offset from the centre of the 8 anions that are its nearest in the unstrained crystal. ", "that_shift_in_the_middle_along_the_crystal's_as_percent_of_it": 104}, "levels_eV": {"the_top's_vacuum_over_the_bottom's": {"r²SCAN+rVV10": -0.02, "r²SCAN": -0.01, "PBEsol": -0.04, "LDA": -0.06}, "about_the_edges": "Against the vacuum beside each face. The film's own edges are its last filled and first empty levels, wherever in the film they lie. The crystal's edges are those of the bulk, placed by the mean potential at the middle layers' cations, so they leave out surface states and confinement.", "the_film's_own_edges": {"r²SCAN+rVV10": {"top": {"ionisation_energy": 6.5, "electron_affinity": 2.41}, "bottom": {"ionisation_energy": 6.52, "electron_affinity": 2.43}, "gap": 4.09}, "one-shot HSE06": {"top": {"ionisation_energy": 7.26, "electron_affinity": 1.95}, "bottom": {"ionisation_energy": 7.29, "electron_affinity": 1.97}, "gap": 5.31}}, "the_crystal's_edges": {"r²SCAN+rVV10": {"top": {"ionisation_energy": 6.83, "electron_affinity": 2.44}, "bottom": {"ionisation_energy": 6.85, "electron_affinity": 2.47}, "gap": 4.39}, "one-shot HSE06": {"top": {"ionisation_energy": 7.57, "electron_affinity": 1.97}, "bottom": {"ionisation_energy": 7.6, "electron_affinity": 1.99}, "gap": 5.6}}, "change_in_the_crystal's_ionisation_energy_from_the_bare_film_as_the_faces'_mean": {"r²SCAN+rVV10": -0.6, "one-shot HSE06": -0.61, "methods_agree_on_the_sign": "yes"}}, "r²SCAN+rVV10_structure": {"about": "Coordinations are Hoppe's effective ones, with their weighted bond lengths. An anion's charge is Bader's, with its hydrogens'. A face's anions are those down to 1.2 Å under its outer layer of cations.", "space_group_within_0.05_A": "P1", "its_cut_leaves_two_like_faces": false, "the_crystal": {"coordination": 6.8, "bond_A": 2.148, "bader_charge_e": 2.68, "anions": ["4 O on 3 cations at 2.12 Å, -1.33 e", "4 O on 4 cations at 2.19 Å, -1.35 e"]}, "layers_of_cations_from_the_top": {"coordination": [6.3, 6.6, 6.8, 6.7, 6.0], "bond_A": [2.137, 2.146, 2.148, 2.147, 2.149], "bader_charge_e": [2.67, 2.68, 2.68, 2.68, 2.66]}, "spacings_between_them_A": [2.965, 2.967, 2.959, 2.976], "their_changes_from_the_crystal's_percent": [0.0, 0.0, -0.2, 0.3], "each_face's_anions_and_any_foreign_ones_inside": {"top": ["4 O on 3 cations at 2.14 Å, -1.33 e", "2 O on 4 cations at 2.19 Å, -1.35 e", "1 OH on 1 cation at 2.07 Å, -0.67 e", "2 OH on 2 cations at 2.19 Å, -0.70 e"], "bottom": ["1 O on 2 cations at 2.03 Å, -1.28 e", "4 O on 3 cations at 2.18 Å, -1.33 e", "2 O on 4 cations at 2.20 Å, -1.35 e", "1 OH on 2 cations at 2.27 Å, -0.70 e"]}, "cell_A": [[7.175, 0.0, 0.0], [3.572, 6.378, 0.0], [0.0, 0.0, 30.5]], "fractional_positions": {"H": "0.3550 0.5578 0.7703; 0.6631 0.1171 0.7403; 0.3149 0.3339 0.7395; 0.3783 0.8385 0.2297", "O": "0.4560 0.4526 0.7508; 0.2473 0.2616 0.7240; 0.7231 0.9946 0.7212; 0.3067 0.8654 0.7068; 0.8124 0.3201 0.7021; 0.1182 0.6567 0.6903; 0.6723 0.6913 0.6692; 0.5061 0.2711 0.6538; 0.1392 0.1712 0.6519; 0.9254 0.9508 0.6267; 0.3965 0.6513 0.6181; 0.9848 0.5411 0.6122; 0.4760 0.9919 0.6087; 0.8039 0.3341 0.5914; 0.3292 0.3607 0.5678; 0.7944 0.8622 0.5576; 0.1775 0.9481 0.5550; 0.5863 0.6335 0.5293; 0.0523 0.3386 0.5192; 0.6478 0.2266 0.5160; 0.1355 0.6753 0.5119; 0.4606 0.0207 0.4956; 0.9908 0.0425 0.4710; 0.4542 0.5411 0.4599; 0.8281 0.6390 0.4574; 0.2449 0.3155 0.4315; 0.7068 0.0280 0.4238; 0.3136 0.9084 0.4194; 0.7954 0.3600 0.4141; 0.1181 0.7047 0.4015; 0.6517 0.7265 0.3714; 0.1107 0.2255 0.3623; 0.4898 0.3229 0.3590; 0.8880 0.0023 0.3372; 0.3380 0.7356 0.3320; 0.9809 0.5889 0.3211; 0.4468 0.0476 0.3170; 0.7612 0.4083 0.2960; 0.3141 0.3974 0.2711; 0.7735 0.8993 0.2655; 0.0765 0.0546 0.2654; 0.4364 0.7207 0.2495", "Zr": "0.9951 0.9951 0.6872; 0.4801 0.5368 0.6872; 0.9921 0.4663 0.6807; 0.4616 0.0192 0.6792; 0.6585 0.6727 0.5910; 0.6475 0.1654 0.5890; 0.1436 0.2124 0.5833; 0.1339 0.7019 0.5821; 0.3251 0.3550 0.4935; 0.3129 0.8440 0.4902; 0.8027 0.8973 0.4886; 0.7912 0.3855 0.4840; 0.9853 0.0352 0.3968; 0.9715 0.5313 0.3931; 0.4606 0.5811 0.3909; 0.4529 0.0708 0.3875; 0.6431 0.7310 0.2993; 0.1228 0.2716 0.2962; 0.6342 0.2030 0.2954; 0.1238 0.7694 0.2871"}}, "run_times": ["a crystal's r²SCAN+rVV10 relaxation in VASP, with steps from PET-MAD, 2 runs (12 atoms): 274 to 1,361 s each on 16 vCPUs (AMD EPYC).", "a search of the faces with the learned potential PET-MAD, 5 runs (60 to 66 atoms): 288 to 648 s each on 16 vCPUs (AMD EPYC, Intel Xeon).", "a film's r²SCAN+rVV10 relaxation in VASP, with steps from PET-MAD, 6 runs (60 to 66 atoms): 636 to 2,165 s each on 16 vCPUs (AMD EPYC, Intel Xeon).", "relaxations with the learned potential PET-MAD, 2 runs (60 to 66 atoms): 37 to 103 s each on 8 vCPUs (AMD EPYC, Intel Xeon).", "a film's single points in VASP, in r²SCAN+rVV10, r²SCAN, PBEsol and the LDA, with Bader's charges by critic2, 2 runs (60 to 66 atoms): 1,214 to 2,123 s each on 16 vCPUs (AMD EPYC, Intel Xeon).", "a film's one-shot HSE06 single point in VASP, after one in r²SCAN+rVV10, 2 runs (60 to 66 atoms): 1,203 to 1,702 s each on 16 vCPUs (AMD EPYC).", "a crystal's single points in VASP, in r²SCAN+rVV10, r²SCAN, PBEsol and the LDA, with Bader's charges by critic2 (12 atoms): 209 s on 8 vCPUs (Intel Xeon).", "a crystal's one-shot HSE06 single point in VASP, after one in r²SCAN+rVV10, 3 runs (12 atoms): 171 to 297 s each on 8 vCPUs (AMD EPYC).", "a crystal's single points in VASP, in r²SCAN+rVV10, r²SCAN, PBEsol and the LDA, with Bader's charges by critic2, 2 runs (12 atoms): 179 to 240 s each on 16 vCPUs (AMD EPYC).", "a molecule's r²SCAN+rVV10 relaxation in VASP, and its single points in the other functionals (3 atoms): 457 s on 16 vCPUs (AMD EPYC)."]}